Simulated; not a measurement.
{"formula": "Ba2GaSbN", "space_group": "P2_1/m", "property": "plasma frequency and Fermi velocity", "method": {"name": "r²SCAN+rVV10", "program": "The DFT code and BoltzTraP2 26.3.1", "known_error": "In our tests on 28 metals, its plasma frequencies missed the measured ones by 13% in the median and were mostly too high, most of all in the magnets Fe and FeSn, at 1.7 and 2.6 times the measured."}, "notes": ["BoltzTraP2 interpolated the bands from 216 irreducible k-points. The sums over the Fermi surface are at 300 K, without spin–orbit coupling. The plasma frequency is Drude's, unscreened. All electrons are taken to have one mean free path λ, which isn't calculated. Correlations that make electrons heavier are left out."], "values": {"plasma_frequency_eV": 2.14, "rms_fermi_velocity_1e5_m_per_s": 3.54, "resistivity_times_mean_free_path_1e-16_ohm_m2": 40.9, "lowest_plasma_frequency_eV": 1.01, "highest_plasma_frequency_eV": 3.17, "resistivity_times_mean_free_path_along_best_axis_1e-16_ohm_m2": 18.7, "resistivity_times_mean_free_path_along_worst_axis_1e-16_ohm_m2": 179}, "structure": {"cell": {"a": 7.296, "b": 4.294, "c": 9.782, "beta": 111.76}, "sites": [["Ba", "2e", 0.203, 0.25, 0.3778], ["Ba", "2e", 0.2066, 0.25, 0.9745], ["Ga", "2e", 0.5471, 0.25, 0.7352], ["Sb", "2e", 0.683, 0.25, 0.2929], ["N", "2e", 0.8195, 0.25, 0.8414]], "relaxed_in": "r²SCAN+rVV10", "starting_structure": "a calculated one from the Alexandria database"}, "ground_state": {"method": "r²SCAN+rVV10", "program": "dft", "energy_above_hull_meV_per_atom": 127, "magnetic_order": "none"}, "notes_on_the_results": {"notes": ["The plasma frequency is 3.17 eV along b, 1.62 at 19° from [101] and 1.01 along [10−1], with a root mean square of 2.14. On their own k-mesh, these sums have 0.40 states per eV and atom at the Fermi level.", "The resistivity times λ is 18.7 × 10⁻¹⁶ Ω m² along b, 69.9 at 15° from [101] and 179 at 3° from [10−1], with a harmonic mean of 40.9."]}, "run_times": {"this_property": ["r²SCAN+rVV10 single point with band energies, 3 runs (10 atoms, 168 k-points): from 20 s (bands at 320 k-points) to 24 s (bands at 216 k-points) on 16 vCPUs, summing to 68 s.", "BoltzTraP2, band interpolation and Boltzmann transport, 2 runs (10 atoms, 2 bands): 2 s (80 irreducible k-points) and 2 s (216 irreducible k-points) on 4 vCPUs (AMD EPYC).", "Together these used 18 vCPU-minutes."]}}